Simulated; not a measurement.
{"formula": "Y2NiIn2Sn4", "space_group": "Cmmm", "property": "electric field gradients and quadrupole couplings", "method": {"name": "r²SCAN", "program": "our DFT code", "known_error": "In our tests on 74 crystals, 83 quadrupole couplings of various elements lay typically 10% from the measured ones, and within 25% four times in five, though small ones can be far off."}, "notes": ["The gradients are for atoms at rest. Vzz is the tensor's principal value of largest size. A coupling is the size of eQVzz/h, for the isotope's tabulated quadrupole moment Q (Stone, IAEA, INDC(NDS)-0833, 2021). A site's number counts its element's sites in the structure's order.", "Spin–orbit coupling is left out, which can move the gradients at and beside In and Sn. In our tests it moved some heavy elements' by next to nothing, and Bi's in Bi₂Se₃ by over half.", "The gradient at Ni is less sure than the known error says. In our repeats of gradients over 0.3 × 10²¹ V/m² that passed our other checks, our DFT code's and VASP's sizes differed by over a quarter at 17 of 48 sites of Ni and 12 of 44 of Ir, against 4% of all others."], "caution": "Some of these results are doubtful; see the notes after them.", "structure": {"cell": {"a": 4.325, "b": 22.888, "c": 4.387}, "sites": [["Y", "4i", 0, 0.1783, 0], ["Ni", "2c", 0.5, 0, 0.5], ["In", "4j", 0, 0.0685, 0.5], ["Sn", "4i", 0, 0.4334, 0], ["Sn", "4j", 0, 0.2947, 0.5]], "relaxed_in": "r²SCAN", "starting_structure": "a calculated one, made by putting other elements into a structure from the Materials Project or the Crystallography Open Database and relaxing it with the learned potential PET-OMat"}, "values": {"sites": {"Y": {"Vzz_1e21_V_per_m2": 0.99, "asymmetry": 0.2}, "Ni": {"Vzz_1e21_V_per_m2": -0.71, "asymmetry": 0.97, "isotope": "61Ni", "quadrupole_coupling_size_MHz": 2.76, "highest_NQR_line_MHz": 1.58}, "In": {"Vzz_1e21_V_per_m2": 7.55, "asymmetry": 0.26, "Vzz_axis": "along c", "isotope": "115In", "quadrupole_coupling_size_MHz": 141, "highest_NQR_line_MHz": 23.4}, "Sn1": {"Vzz_1e21_V_per_m2": 7.63, "asymmetry": 0.03}, "Sn2": {"Vzz_1e21_V_per_m2": -16.6, "asymmetry": 0.85}}}, "ground_state": {"method": "r²SCAN", "program": "our DFT code", "energy_above_hull_meV_per_atom": 18, "magnetic_order": "none"}, "notes_on_the_results": {"notes": ["By Löwdin's projections, In's p orbital along the axis of Vzz holds 0.63 electrons, and the two across it 0.73 each on average. These counts move charge from anions to cations, so they compare only between sites with like neighbours, and to about 0.03 electron. In our tests an imbalance of under 0.2 electron followed the gradient poorly.", "At Y, Ni, Sn1 and Sn2, a coarser mesh of k-points may change the gradient by up to a quarter, or by 0.04 × 10²¹ V/m² where it is small.", "Where the asymmetry is near 1, Vzz's sign and axis say little."]}, "run_times": {"this_property": ["Our DFT code, r²SCAN single point with electric field gradients, 2 runs (9 atoms): 17 s (880 k-points) and 28 s (1,980 k-points) on 16 vCPUs (AMD EPYC).", "Our DFT code, r²SCAN single point (9 atoms, 480 k-points): 48 s on 4 vCPUs (AMD EPYC).", "Together these used 15 vCPU-minutes."]}}